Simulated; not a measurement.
{"formula": "Mg4Pd3Pt2", "space_group": "P-3m1", "property": "Bader charges", "method": {"name": "r²SCAN, with Bader's analysis of the density", "program": "our DFT code", "known_error": "In our tests on over 100 crystals, our DFT code's and VASP's mean charges of an element differed by 0.01 e in the median, and by about 0.3 e at most, in perchlorates, where our DFT code's match a calculation with all the electrons."}, "notes": ["Sites are numbered by element in the order of the structure's list, and are given only where an element's atoms differ by 0.05 e or more.", "A Bader charge is not an oxidation state: in a salt it's usually smaller, and in an alloy it also counts how the atoms share the space.", "Our own script averages the atoms' charges, and gives any maximum of the density on a bond between two like atoms of a non-metal or metalloid to those atoms.", "Electrons between the atoms, as in an electride, count as an atom's unless the density has a maximum there.", "The values leave out spin–orbit coupling."], "structure": {"cell": {"a": 4.406, "c": 8.305}, "sites": [["Mg", "2c", 0, 0, 0.3287], ["Mg", "2d", "1/3", "2/3", 0.1071], ["Pd", "1a", 0, 0, 0], ["Pd", "2d", "1/3", "2/3", 0.43], ["Pt", "2d", "1/3", "2/3", 0.779]], "relaxed_in": "r²SCAN", "starting_structure": "a calculated one from the Alexandria database"}, "values": {"mean_charges_e": {"Mg": 1.6, "Pd": -0.97, "Pt": -1.74}, "charges_of_unlike_sites_e": {"Pd1": -1.18, "Pd2": -0.87}, "mean_basin_volumes_Å3": {"Mg": 5.3, "Pd": 21.7, "Pt": 26.6}}, "ground_state": {"method": "r²SCAN", "program": "our DFT code", "energy_above_hull_meV_per_atom": 60, "magnetic_order": "none"}, "run_times": {"this_property": ["Our DFT code, r²SCAN single point with Bader charges (9 atoms, 726 k-points): 24 s on 4 vCPUs (AMD EPYC)."]}}